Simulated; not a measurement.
{"material": "MoIr₃ on 6H-SiC(0001)", "family": "contacts to silicon carbide", "design": {"semiconductor": "6H-SiC", "face": "(0001)", "contact": "MoIr3"}, "name": "MoIr₃ on 6H-SiC(0001)", "semiconductor": "6H-SiC", "semiconductor_face": "(0001)", "contact": "MoIr3", "contact_structure": "relaxed from COD 1523680", "contact_space_group": "P6_3/mmc", "spin": "none, so any magnetic order is left out", "terminating_element": null, "segregated_element": null, "method": "Periodic cells of alternating semiconductor and contact, each with two interfaces and its own orientation of the contact, which takes the strain. The learned potential PET-MAD chose each cell's endings and arrangement. Our DFT code then relaxed all but the semiconductor's middle in r²SCAN (PAW, 480 eV). A barrier joins r²SCAN's Fermi level to the bulk's HSE06 band edges through the electrostatic potential in that middle, with spin–orbit coupling in the valence edge. It is the named face's, and the interface energy is the mean of that face's and the opposite one's. The interface energy is against the bulk semiconductor and the strained contact, whose strain energy is the learned potential's, at the chemical potentials given, which are in the middle of any range that is left free, and against the pure element for any added atoms. That with no reservoir has each cell at the potentials that favour it least, of those that the two crystals allow. A relaxation has settled once its forces are under 0.12 eV/Å and the next step promises under 0.03 eV, or once they are under 0.35 eV/Å and two steps have gained under 0.03 eV.", "check_against_measurements": {"summary": "This method failed its comparison with measurements on such contacts. Against 8 published barriers of cleanly laid or reacted contacts on bare 6H-SiC, it was 0.39 eV off (root mean square), and 0.18 eV too high on average. Seven more, on oxygen-covered 3C-SiC, were 0.71 eV too low. Over all 15, the difference between two contacts was 0.51 eV off, which is worse than the 0.41 eV of predicting none, and had the right sign in only 12 of 23 pairs that differ by 0.2 eV or more. Most compounds, and interface energies, are unchecked. The calculated gaps are 0.11 to 0.14 eV under the measured ones in Hara's thesis (Kyoto University). So these values are this method's, and aren't known to be a real contact's.", "properties": {}}, "notes": ["with one cell, the barrier is that of the arrangement found, and another search could give a different one", "on this polar face the barrier is rough, as the potential's slope in the semiconductor's middle is followed in a straight line to the face", "every interface is clean and at 0 K; the search lets the outer 3 to 4 Å of each crystal mix, which for a reactive metal can take up most or all of the contact, as that may be only 11 Å thick", "the search is short and can miss the lowest arrangement, and the barriers have no image lowering or band bending", "the k-mesh is shifted to leave out the zone's centre, so states at a band's very edge aren't sampled; a negative barrier means that the Fermi level lies in the band, and its size is rough", "VASP supplied the band edges' small steps from the k-mesh to the true extrema, and the spin–orbit shift", "the search could add or remove outer atoms, so the element that meets the contact needn't be the one that usually ends this face"], "electron_barrier_eV": 2.0, "hole_barrier_eV": 0.91, "hse06_band_gap_eV": 2.91, "interface_energy_J_per_m2": 0.62, "interface_energy_with_no_reservoir_J_per_m2": 1.67, "values_are": "means over the cells", "cells_without_a_result": 0, "barrier_standard_error_eV": 0.27, "barrier_standard_error_is": "from the 0.27 eV by which such a contact's cells usually scatter", "chemical_potentials_against_the_elements_eV": {"Si": -0.36, "C": -0.36, "Mo": -0.72, "Ir": -0.24}, "cells": [{"contact_face": "(0001)", "contact_strains_percent": [-3.1, -3.1], "area_angstrom2": 24.6, "formula": "C24Ir18Mo4Si29", "electron_barrier_eV": 2.0, "hole_barrier_eV": 0.91, "interface_energy_J_per_m2": 0.62, "rough_electron_barrier_at_the_opposite_face_eV": 0.75, "k_mesh": [6, 6, 1], "largest_force_eV_per_angstrom": 0.075, "relaxation_settled": true, "thickest_mixed_layer_angstrom": 0.9, "contact_atoms": 22, "contact_atoms_over_3.6_angstrom_from_the_semiconductors": 9, "structure_from_the_learned_potential": {"lattice_angstrom": [[0.0, 5.329, 0.0], [-4.615, -2.664, 0.0], [-0.001, -1.783, 35.66]], "species": ["Ir", "Ir", "Ir", "Mo", "Si", "Ir", "Ir", "Ir", "Si", "Si", "Si", "C", "C", "C", "Si", "Si", "Si", "C", "C", "C", "Si", "Si", "Si", "C", "C", "C", "Si", "Si", "Si", "C", "C", "C", "Si", "Si", "Si", "C", "C", "C", "Si", "Si", "Si", "C", "C", "C", "Si", "Si", "Si", "C", "C", "C", "Si", "Si", "Si", "C", "C", "C", "Si", "Si", "Si", "Ir", "Ir", "Ir", "Si", "Ir", "Ir", "Ir", "Mo", "Ir", "Mo", "Ir", "Ir", "Mo", "Ir", "Ir", "Ir"], "cartesian_positions_angstrom": [[-3.101, 2.665, -13.908], [-0.748, 4.028, -13.906], [-0.74, 1.31, -13.908], [-3.068, 0.003, -13.78], [-1.536, 2.664, -12.126], [-3.461, -1.556, -11.315], [-1.539, 0.44, -11.319], [-4.226, 1.107, -11.318], [-0.277, 1.956, -9.73], [-1.558, 4.108, -9.73], [-2.78, 1.922, -9.73], [-0.014, 1.789, -7.868], [-1.543, 4.423, -7.869], [-3.06, 1.781, -7.87], [-4.616, 2.664, -7.266], [-3.077, -0.0, -7.255], [-1.539, 2.664, -7.183], [-3.078, -0.0, -5.359], [-0.001, -0.0, -5.365], [-1.54, 2.664, -5.32], [0.003, 1.774, -4.714], [-1.538, 4.445, -4.714], [-3.082, 1.774, -4.713], [0.0, 1.776, -2.831], [-1.538, 4.441, -2.831], [-3.077, 1.776, -2.831], [-1.538, 0.888, -2.204], [-3.077, -1.776, -2.204], [0.0, 3.553, -2.204], [-1.538, 0.888, -0.317], [-3.077, -1.776, -0.317], [0.0, 3.553, -0.317], [-3.077, 0.0, 0.314], [0.0, 0.0, 0.314], [-1.538, 2.664, 0.314], [-3.077, 0.0, 2.206], [0.0, 0.0, 2.206], [-1.538, 2.664, 2.206], [-1.538, 0.888, 2.831], [-3.077, -1.776, 2.831], [0.0, 3.553, 2.831], [-1.538, 0.889, 4.717], [-3.077, -1.776, 4.717], [0.001, 3.553, 4.718], [0.0, 1.776, 5.351], [-1.539, 4.442, 5.349], [-3.076, 1.777, 5.351], [-1.541, 4.444, 7.233], [-4.616, -0.89, 7.234], [-3.074, 1.779, 7.235], [-3.082, 0.004, 7.87], [-4.615, 2.66, 7.87], [-1.534, 2.67, 7.87], [-3.095, 0.008, 9.758], [-4.613, 2.647, 9.759], [-1.524, 2.678, 9.758], [-3.05, 1.784, 10.421], [-0.007, 1.752, 10.419], [-1.557, -0.867, 10.422], [-2.566, 2.068, 12.766], [-4.601, -1.478, 12.765], [-2.041, -0.607, 12.768], [-4.605, 0.882, 13.022], [-3.882, 2.265, 15.095], [-1.553, 3.479, 15.094], [-3.769, -0.44, 15.095], [-1.528, 0.878, 15.031], [-0.748, 2.216, 17.301], [-3.066, 3.546, 17.338], [-0.761, 4.867, 17.301], [-3.076, 0.89, 17.301], [-1.529, 0.884, 19.556], [-3.832, -0.454, 19.548], [-1.536, 3.545, 19.548], [-3.837, 2.22, 19.546]]}, "structure_relaxed_in_r2scan": {"lattice_angstrom": [[0.0, 5.329, 0.0], [-4.615, -2.664, 0.0], [0.017, -1.796, 35.703]], "species": ["Ir", "Ir", "Ir", "Mo", "Si", "Ir", "Ir", "Ir", "Si", "Si", "Si", "C", "C", "C", "Si", "Si", "Si", "C", "C", "C", "Si", "Si", "Si", "C", "C", "C", "Si", "Si", "Si", "C", "C", "C", "Si", "Si", "Si", "C", "C", "C", "Si", "Si", "Si", "C", "C", "C", "Si", "Si", "Si", "C", "C", "C", "Si", "Si", "Si", "C", "C", "C", "Si", "Si", "Si", "Ir", "Ir", "Ir", "Si", "Ir", "Ir", "Ir", "Mo", "Ir", "Mo", "Ir", "Ir", "Mo", "Ir", "Ir", "Ir"], "cartesian_positions_angstrom": [[-3.101, 2.681, -13.938], [-0.755, 4.037, -13.92], [-0.754, 1.327, -13.936], [-3.08, 0.014, -13.808], [-1.54, 2.664, -12.147], [-3.475, -1.554, -11.298], [-1.531, 0.427, -11.304], [-4.222, 1.119, -11.294], [-0.294, 1.981, -9.721], [-1.571, 4.081, -9.722], [-2.75, 1.926, -9.721], [-0.012, 1.789, -7.866], [-1.542, 4.421, -7.867], [-3.057, 1.78, -7.865], [-4.614, 2.663, -7.27], [-3.076, -0.002, -7.256], [-1.537, 2.663, -7.18], [-3.076, -0.001, -5.357], [0.001, -0.001, -5.366], [-1.538, 2.663, -5.316], [0.005, 1.772, -4.714], [-1.536, 4.445, -4.714], [-3.081, 1.773, -4.713], [0.0, 1.776, -2.831], [-1.538, 4.441, -2.831], [-3.077, 1.776, -2.831], [-1.538, 0.888, -2.204], [-3.077, -1.776, -2.204], [0.0, 3.553, -2.204], [-1.538, 0.888, -0.317], [-3.077, -1.776, -0.317], [0.0, 3.553, -0.317], [-3.077, 0.0, 0.314], [0.0, 0.0, 0.314], [-1.538, 2.664, 0.314], [-3.077, 0.0, 2.206], [0.0, 0.0, 2.206], [-1.538, 2.664, 2.206], [-1.538, 0.888, 2.831], [-3.077, -1.776, 2.831], [0.0, 3.553, 2.831], [-1.54, 0.889, 4.712], [-3.078, -1.776, 4.712], [-0.001, 3.553, 4.715], [-0.002, 1.775, 5.346], [-1.541, 4.442, 5.346], [-3.077, 1.778, 5.346], [-1.546, 4.443, 7.228], [-4.62, -0.891, 7.228], [-3.078, 1.779, 7.228], [-3.087, 0.003, 7.865], [-4.619, 2.659, 7.866], [-1.538, 2.669, 7.866], [-3.1, 0.009, 9.755], [-4.618, 2.643, 9.757], [-1.524, 2.678, 9.759], [-3.055, 1.782, 10.409], [-0.01, 1.75, 10.412], [-1.562, -0.866, 10.415], [-2.571, 2.076, 12.766], [-4.584, -1.466, 12.771], [-2.029, -0.624, 12.778], [-4.597, 0.885, 12.989], [-3.86, 2.252, 15.131], [-1.545, 3.512, 15.144], [-3.787, -0.444, 15.138], [-1.523, 0.886, 14.898], [-0.747, 2.226, 17.337], [-3.062, 3.548, 17.322], [-0.746, 4.868, 17.339], [-3.075, 0.877, 17.345], [-1.526, 0.881, 19.56], [-3.83, -0.457, 19.561], [-1.53, 3.549, 19.56], [-3.829, 2.217, 19.564]]}}], "notes_on_the_results": {"notes": ["the search could add or remove atoms at the chemical potentials given, as if from a reservoir, and the interface energy includes what that gained; had the two crystals been their only source, with pure elements left over, the same cells would give 1.67 J/m², or less if those elements reacted in turn"]}, "run_times": ["structure search with the learned potential PET-MAD, 2 runs (75 to 156 atoms): 598 to 1,090 s each on 16 vCPUs (AMD EPYC).", "r²SCAN relaxation in our DFT code (75 atoms): 82 s on 16 vCPUs (AMD EPYC).", "r²SCAN single point in our DFT code (75 atoms): 166 s on 16 vCPUs (AMD EPYC)."]}